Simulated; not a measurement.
{"step": "MoCl* → Mo* + Cl*", "covered_by": "I*, 7 in the cell, or 6.2 a nm²", "face": "Mo(110)", "about": "Part of a network of reactions for the thermal atomic layer deposition of Mo on itself. The slab was cut from the crystal at rev-vdW-DF2's lattice (a = 3.149 Å), and is 6.7 Å thick, with its lowest 50% of atoms held. In rev-vdW-DF2's tests of this slab with Cl, CO and an adatom, a finer k-mesh than the energies' moved an energy of adsorption by up to 0.03 eV (1.5%), a wider cell (where the site was the same) by 0.02 eV (0.8%), and more held layers by 0.02 eV (0.9%), where the percentages are of those energies' mean size. ", "method": "Plane-wave PAW DFT in our DFT code. rev-vdW-DF2 made the structures and vibrations, from starts that learned potentials proposed, and r²SCAN+rVV10, optB88-vdW and RPBE are single points on those structures. optB88-vdW is close kin to rev-vdW-DF2, so their agreement shows little. RPBE has no dispersion, so it binds large fragments too weakly, to the slab and to each other. A star marks what is adsorbed. Energies are electronic, with no zero-point energy unless they say so. PET-MAD ran with D3 dispersion. The slab is Mo64, with its lowest 32 atoms held, in a cell of 1.12 nm² by 22.5 Å, with a dipole correction. Its k-mesh is 2×2 shifted for structures and 3×3 for energies, which are extrapolated from a Gaussian smearing of 0.2 eV. Each energy had a search for lower electronic states. rev-vdW-DF2's also tested for a magnet, and the other methods have spin only where it found one. In a bond or a structure the slab's atoms are marked (s) and the layer's (l), and z is from the slab's highest atom under the layer alone. Atoms count as bonded within 1.22 times the sum of their covalent radii plus 0.1 Å, and hollows of different stacking aren't told apart. Wavenumbers are with the slab held still, so by the reduced mass the stretch of a bond to one of its atoms is too low, by up to about half where that atom is much the lighter. The layer is held still too, so the stretch of a heavy atom's bond to one of its light atoms can be several times too low. The layer's copies are spectators, and whatever the equation names is added to them. Every structure has that same count, which stay whole on the slab but are arranged anew, and its energy is taken against the layer alone, as its own search arranged it, which needn't be the lowest way. What is added can squeeze the spectators into the rest of a small cell, which can cost more than on a wide face at this coverage. Only a metal atom that is added, bare or in a complex, may bond to spectators, and not if one of its ligands is their like. Any other bond to one counts as another species, and so as another step. Whether such a layer would form, or last at a process's temperature, isn't tested here. Each reactant and product is at its lowest found, in a cell of its own with the whole layer.", "the_layer_alone_in_rev-vdW-DF2": {"copies_by_their_bonds": {"I to 3 Mo": 6, "I to 4 Mo": 1}}, "search": "The learned potential PET-MAD began 18 scans and 40 guesses with the bonds half made, tried tops in 96 further arrangements of the spectators, and refined the lowest. DFT tried 2 of its lowest paths, and a lower one may exist. Moves between sites, of the spectators too, are taken to be faster than the step.", "known_errors": ["Against 15 barriers of small molecules on Ru, Rh, Ir and NiAl, derived from measurements (three are those of functionals that match molecular beams, one of them RPBE), the mean absolute error was 0.41 eV (46% of the mean size) in rev-vdW-DF2, 0.50 (55%) in r²SCAN+rVV10, 0.35 (39%) in optB88-vdW and 0.16 (18%) in RPBE. On average rev-vdW-DF2 put the 7 from the gas 0.56 eV (77%) too low, the 5 splittings on the surface 0.29 eV (31%) too low and the 3 recombinations 0.28 eV (22%) too high. In rev-vdW-DF2, 29 differences between them of over 0.2 eV (0.87 on average) were 58% off, and 86% had the right sign. So rev-vdW-DF2 missed our pass mark (0.2 eV and 25%, with differences under 50% off and 85% right in sign). RPBE met it. Trends between faces are barely tested. No measured case had a halogen, a precursor or a large ligand, or was on Mo or a silicide.", "In all 26 whole reactions that were checked against tabulated enthalpies (of metal halides, carbonyls and RuO₄), all four methods put the way from the gaseous precursor to the film too far uphill, by a mean 1.6 to 1.9 eV a molecule (47% to 57% of the mean size). Their spread doesn't show this error, and how it's shared among the steps is unknown.", "That check is of clean faces. Among spectators only two values were checked, water's binding among O on Ru and CO's barrier to burning among O on Rh (with 0.44 of a layer, against the measured 0.5), and the mean absolute error was 0.18 eV (20% of the mean size) in rev-vdW-DF2, 0.33 (37%) in r²SCAN+rVV10, 0.18 (21%) in optB88-vdW and 0.27 (30%) in RPBE. These are too few for a pass.", "A lower arrangement may exist. A fragment that is no step's reactant has seldom had such a start.", "Of 161 random states and tops on covered faces, a search twice as long from another seed found one lower by over 0.1 eV for 29 (18%), by 1.12 eV at most, and only a higher one for 25. It found one for 1 of the 2 that had none.", "In 14 random cases with no spin in the narrower cells, VASP's r²SCAN+rVV10 gave the saddles' heights over their two ends within 0.008 eV of this program's on average (1.0% of their mean size), and 0.04 eV at worst."], "outcome": "The top is a saddle that was converged on DFT's forces, with a negative curvature along its mode. DFT relaxations from its two sides gave the structures before and after it. Those could stop at 0.05 eV/Å, so either may be a shelf and no true minimum.", "top_above_the_reactants_eV": {"covered": {"rev-vdW-DF2": 0.62, "r²SCAN+rVV10": 0.64, "optB88-vdW": 0.64, "RPBE": 0.81, "range": "0.19 eV, 28% of their mean size (0.02 eV without RPBE)"}, "clean": {"rev-vdW-DF2": 0.09, "r²SCAN+rVV10": 0.08, "optB88-vdW": 0.09, "RPBE": 0.14}}, "top_above_the_products_eV": {"covered": {"rev-vdW-DF2": 0.89, "r²SCAN+rVV10": 0.88, "optB88-vdW": 0.94, "RPBE": 0.92, "range": "0.06 eV, 7% of their mean size (0.06 eV without RPBE)"}, "clean": {"rev-vdW-DF2": 0.39, "r²SCAN+rVV10": 0.4, "optB88-vdW": 0.37, "RPBE": 0.33}}, "reaction_energy_eV": {"covered": {"rev-vdW-DF2": -0.27, "r²SCAN+rVV10": -0.24, "optB88-vdW": -0.3, "RPBE": -0.11, "range": "0.19 eV, 83% of their mean size (0.06 eV without RPBE)", "signs": "agree"}, "clean": {"rev-vdW-DF2": -0.3, "r²SCAN+rVV10": -0.32, "optB88-vdW": -0.28, "RPBE": -0.19}}, "rise_of_the_top_from_the_clean_face_eV": {"rev-vdW-DF2": 1.14, "r²SCAN+rVV10": 1.22, "optB88-vdW": 1.19, "RPBE": 1.45, "range": "0.31 eV, 25% of their mean size (0.08 eV without RPBE)", "signs": "agree"}, "rates": {"about": "By transition-state theory, at kT/h over the highest in free energy of the top and the two sides, with no tunnelling, diffusion or count of equivalent paths. Where two fragments meet, a constant is per site, and is to be multiplied by both coverages. The adsorbate's atoms vibrate harmonically on a rigid slab, with imaginary modes and those under 50 cm⁻¹ raised to that, which understates the entropy of what is loosely bound. They leave out the layer's own vibrations and the entropy of its arrangements.", "°C": [200, 300, 400], "forward": {"rev-vdW-DF2_zero_point_change_to_the_top_eV": 0.0, "rev-vdW-DF2_prefactor_over_the_top_at_300_°C_per_s": "7.4e+11", "log10_rate_constant_per_s": {"rev-vdW-DF2": [5.3, 6.4, 7.2], "r²SCAN+rVV10": [5.1, 6.2, 7.1], "optB88-vdW": [5.0, 6.2, 7.1], "RPBE": [3.2, 4.8, 5.8], "range": [2.1, 1.6, 1.4], "range_without_RPBE": [0.3, 0.2, 0.1]}}, "backward": {"rev-vdW-DF2_zero_point_change_to_the_top_eV": -0.01, "rev-vdW-DF2_prefactor_over_the_top_at_300_°C_per_s": "4.0e+12", "log10_rate_constant_per_s": {"rev-vdW-DF2": [3.2, 4.8, 6.0], "r²SCAN+rVV10": [3.4, 5.0, 6.1], "optB88-vdW": [2.7, 4.4, 5.7], "RPBE": [2.9, 4.6, 5.8], "range": [0.7, 0.6, 0.4], "range_without_RPBE": [0.7, 0.6, 0.4]}}}, "in_rev-vdW-DF2": {"apart": {"MoCl*": "Mo to 4 Mo; Mo to a spectator's I (×2)", "Mo*": "Mo to 4 Mo; Mo to a spectator's I (×2)", "Cl*": "Cl to 3 Mo"}, "along_the_path": {"before": {"eV_against_the_top_on_the_structures_mesh": -0.42, "parting_Mo1–Cl2_Å": 2.42, "bonded": "Mo to 4 Mo; Cl to 1 Mo; Mo to a spectator's I (×3)"}, "top": {"eV_against_the_top_on_the_structures_mesh": 0.0, "parting_Mo1–Cl2_Å": 3.08, "bonded": "Mo to 4 Mo; Cl to 2 Mo; Mo to a spectator's I (×3)"}, "after": {"eV_against_the_top_on_the_structures_mesh": -0.22, "parting_Mo1–Cl2_Å": 3.89, "bonded": "Mo to 4 Mo; Cl to 3 Mo; Mo to a spectator's I (×3)"}}, "at_the_top": {"bonds_to_the_slab_Å": {"Mo1–Mo(s)": [2.47, 2.54, 2.93, 2.99], "Cl2–Mo(s)": [2.46, 2.61]}, "bader_charge_e": -0.22, "bader_charges_e": {"Mo1": 0.4, "Cl2": -0.61}, "work_function_eV": {"the_layer_alone": 4.12, "with_it": 4.13}, "wavenumbers_cm-1": "27i 119 165 169 184 237", "to_the_nearest_spectators_Å": ["Mo1–I(l) 2.76", "Mo1–I(l) 2.80", "Mo1–I(l) 2.92"], "structure_Å": "Mo1 0.00 0.00 1.82; Cl2 -2.59 1.62 2.15; Mo(s) -0.88 -1.21 -0.15; Mo(s) -1.79 1.34 -0.16; Mo(s) 1.91 -1.19 -0.05; Mo(s) 0.94 1.36 -0.10; Mo(s) -4.45 1.34 0.33; I(l) 2.32 -1.11 2.82; I(l) 0.79 2.60 2.49; I(l) -1.17 -2.63 2.32"}}, "run_times": ["a search for a fragment's layers with the learned potential PET-MAD (74 atoms): 528 s on 16 vCPUs (AMD EPYC).", "anneals by molecular dynamics, and relaxations with a learned potential, and not DFT (71 atoms): 73 s on one shared H100.", "relaxations with a learned potential, and not DFT (71 atoms): 1 s on one shared H100.", "rev-vdW-DF2 relaxation of a slab in our DFT code, 5 runs (71 atoms): 49 to 124 s each on 16 vCPUs (AMD EPYC).", "rev-vdW-DF2 single point on a slab in our DFT code, with a search for lower electronic states, 3 runs (71 to 73 atoms): 50 to 344 s each on 16 vCPUs (AMD EPYC, Intel Xeon).", "a search for a fragment's poses with the learned potential PET-MAD (66 atoms): 80 s on 16 vCPUs (AMD EPYC).", "a search for a step's saddles with the learned potential PET-MAD, 2 runs (66 to 73 atoms): 262 to 999 s each on 16 vCPUs (AMD EPYC, Intel Xeon).", "a search for a fragment's poses among spectators with the learned potential PET-MAD (73 atoms): 205 s on 16 vCPUs (AMD EPYC).", "rev-vdW-DF2 search for a saddle and its ends in our DFT code, with the learned potential PET-MAD choosing the steps (73 atoms): 744 s on 16 vCPUs (AMD EPYC).", "r²SCAN+rVV10 single point on a slab in our DFT code, with a search for lower electronic states, 2 runs (71 to 73 atoms): 153 to 198 s each on 16 vCPUs (AMD EPYC, Intel Xeon).", "optB88-vdW single point on a slab in our DFT code, with a search for lower electronic states, 2 runs (71 to 73 atoms): 46 to 204 s each on 16 vCPUs (AMD EPYC, Intel Xeon).", "RPBE single point on a slab in our DFT code, with a search for lower electronic states, 2 runs (71 to 73 atoms): 37 to 42 s each on 16 vCPUs (AMD EPYC).", "rev-vdW-DF2 force constants of an adsorbate by finite differences in our DFT code (73 atoms): 250 s on 16 vCPUs (Intel Xeon)."]}